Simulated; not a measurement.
{"formula": "Pd(AsF6)2", "space_group": "P-1", "property": "electronic permittivity and Born charges", "method": {"name": "HSE06 perturbation theory, with the ions held, on the structure from r²SCAN+rVV10", "program": "dft", "known_error": "In our tests of HSE06 on 19 crystals without moments, the electronic permittivity was typically 2% from the measured one, and at worst 35% too low."}, "notes": ["The indices and the reflectance, at normal incidence, hold well below the gap and above the vibrations, and the polarisability is by Clausius and Mossotti's relation. A single permittivity is a mean over directions, and the single index and the reflectance follow from the mean electronic permittivity. The principal indices are listed lowest first, and the birefringence is their spread.", "Tensors have x along a and y in the plane of a and b, and a Born tensor is that of the atom at its site's listed position, with a row for each direction of the field. An element's sites are numbered in the structure's order.", "The structure's stability wasn't tested in HSE06.", "The remaining notes are on the crystal's structure and ground state.", "A crystal with this formula and space group has been made, but this one began from another, predicted structure, and needn't have the same arrangement of atoms."], "caution": "Some of these results are doubtful; see the notes after them.", "structure": {"cell": {"a": 5.056, "b": 5.065, "c": 8.264, "alpha": 86.21, "beta": 76.09, "gamma": 68.38}, "sites": [["Pd", "1a", 0, 0, 0], ["As", "2i", 0.4746, 0.7658, 0.2693], ["F", "2i", 0.2821, 0.2011, 0.9362], ["F", "2i", 0.238, 0.7152, 0.4391], ["F", "2i", 0.2898, 0.1808, 0.6335], ["F", "2i", 0.26, 0.7094, 0.1282], ["F", "2i", 0.2783, 0.1189, 0.2596], ["F", "2i", 0.3293, 0.59, 0.7641]], "relaxed_in": "r²SCAN+rVV10", "starting_structure": "a guess, made by putting other elements into another crystal's structure, and relaxing or resizing it with learned potentials"}, "values": {"electronic_permittivity": 2.24, "refractive_index": 1.5, "principal_refractive_indices": [1.44, 1.509, 1.537], "birefringence": 0.097, "reflectance_below_the_gap": 0.039, "electronic_polarisability_Å3_per_formula_unit": 13.3, "electronic_permittivity_tensor": [[2.36, -0.02, 0], [-0.02, 2.19, -0.1], [0, -0.1, 2.16]], "born_charges_e": [{"site": "Pd", "mean": 2.1, "tensor": [[2.74, -0.11, 0.18], [0.08, 2.0, -0.42], [-0.09, -0.72, 1.57]]}, {"site": "As", "mean": 4.17, "tensor": [[4.46, 0.16, -0.23], [-0.09, 3.68, -0.53], [0.18, 0.04, 4.37]]}, {"site": "F1", "mean": -1.02, "tensor": [[-1.42, -0.42, 0.81], [-0.4, -0.61, 0.31], [0.56, 0.21, -1.04]]}, {"site": "F2", "mean": -0.77, "tensor": [[-0.72, -0.04, 0.17], [-0.02, -0.58, 0.13], [0.24, 0.08, -1.02]]}, {"site": "F3", "mean": -0.76, "tensor": [[-0.93, -0.09, -0.11], [-0.09, -0.57, 0.01], [-0.23, -0.04, -0.77]]}, {"site": "F4", "mean": -1.03, "tensor": [[-1.42, 0.29, -0.76], [0.34, -0.71, 0.32], [-0.65, 0.2, -0.98]]}, {"site": "F5", "mean": -0.76, "tensor": [[-0.7, 0.1, -0.03], [0.08, -0.92, 0.08], [-0.05, -0.01, -0.65]]}, {"site": "F6", "mean": -0.88, "tensor": [[-0.65, 0.05, 0.05], [0.14, -1.28, -0.12], [-0.01, -0.12, -0.69]]}]}, "ground_state": {"method": "r²SCAN+rVV10", "program": "dft", "energy_above_hull_meV_per_atom": 46, "magnetic_order": "none"}, "notes_on_the_results": {"notes": ["Where the gap without exact exchange is narrow or closed, as it is here, HSE06's electronic permittivity can be far off.", "The remaining notes are on the crystal's structure and ground state.", "The crystal lies 46 meV per atom above another structure of this formula, one from our own calculations in space group P-1 too, with much the same sites but 4% smaller in volume.", "In our tests on compounds of Rh, Ir, Pd, Pt or Au with oxygen or a halogen, so narrow a gap in r²SCAN+rVV10 was typically 45 to 65% narrower than HSE06's, which may itself be too wide."]}, "run_times": {"this_property": ["HSE06 single point (15 atoms, 48 k-points): 31 s on 16 vCPUs (Intel Xeon).", "HSE06 DFPT permittivity and Born charges with their ground state (15 atoms, 48 k-points, further k-points of its own for the field's response): 4.4 min on 16 vCPUs (Intel Xeon).", "Together these used 78 vCPU-minutes."]}}